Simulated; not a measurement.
{"formula": "RhPt", "space_group": "C2/m", "property": "orbital make-up of the electronic states", "method": {"name": "r²SCAN, with Löwdin's projections of the states", "program": "our DFT code", "known_error": "In our tests on 61 crystals, our DFT code and VASP agreed within 0.05 eV on a centre and 1 point on a share nine times in ten, but another choice of orbitals often changes a share by 10 to 60% of itself, and typically moves a centre by 0.1 eV, or by 0.3 for an early metal's d and 0.7 for a metal's p."}, "notes": ["Our DFT code projects the states on free atoms' orbitals, made orthogonal by Löwdin's method, and our own script averages over energy, so counts and shares are approximate.", "A shell's centre is the mean energy of the middle 80% of its filled states, over all its element's atoms, and its marks are the means around their 10% and 90% points. Its count includes its share of the bonds, so a formally empty shell has one too.", "Energies are from the Fermi level, and states are counted down to −12 eV. A shell may have gaps between its marks, so its centre is a mean and needn't be a level. Weight in a distant band can pull a mark far out, and the centre too.", "Densities of states are of both spins, and are converged to about 5%, except beside narrow peaks and in dips. Those at the Fermi level are averaged over about 0.1 eV, so beside a steep edge they take in its tail.", "The rest of the states lies in shells that aren't named, such as most elements' outer s, or in no orbital, as between the atoms. Most metals' empty p shells aren't projected on, so their neighbours' counts and shares take in part of that weight.", "These states are calculated without spin–orbit coupling, which would split Pt 5d."], "structure": {"cell": {"a": 9.078, "b": 2.736, "c": 4.744, "beta": 100.07}, "sites": [["Rh", "4i", 0.1278, 0, 0.3791], ["Pt", "4i", 0.3772, 0, 0.1288]], "relaxed_in": "r²SCAN", "starting_structure": "a calculated one from the Alexandria database"}, "values": {"filled_shells": {"Rh 4d": {"electrons_per_atom": 8.2, "centre_eV": -2.93, "lower_mark_eV": -5.8, "upper_mark_eV": -0.6}, "Pt 5d": {"electrons_per_atom": 8.9, "centre_eV": -3.81, "lower_mark_eV": -6.2, "upper_mark_eV": -0.9}}, "states_at_the_fermi_level_per_eV_per_atom": 1.64, "mean_states_per_eV_per_atom_in_ranges_from_the_fermi_level": {"−1.5 to 0 eV": 1.22, "−0.3 to 0 eV": 1.34, "0 to 0.3 eV": 1.95, "0 to 1.5 eV": 0.83}, "shares_at_the_fermi_level_percent": {"Rh 4d": 59, "Pt 5d": 38, "the rest": 3}, "states_at_the_fermi_level_per_eV_per_atom_of_its_element": {"Rh 4d": 1.94, "Pt 5d": 1.23}}, "ground_state": {"method": "r²SCAN", "program": "our DFT code", "energy_above_hull_meV_per_atom": 8, "magnetic_order": "none"}, "notes_on_the_results": {"notes": ["Within 1.5 eV of the Fermi level the density of states, per eV and atom and averaged over about 0.1 eV, is highest (1.99) at +0.15 eV. Within 1.5 eV of the Fermi level it is lowest (0.25) at the upper end of that range.", "The remaining notes are on the crystal's structure and ground state.", "The crystal lies 8 meV per atom above another structure of this formula, one from Alexandria in space group I4_1/amd."]}, "run_times": {"this_property": ["Our DFT code, r²SCAN single point with density of states (4 atoms, 1,352 k-points, 8,750-point k-mesh for the density of states): 21 s on 16 vCPUs (Intel Xeon)."]}}